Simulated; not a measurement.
{"formula": "YNi2Te3", "space_group": "P2_1/m", "property": "plasma frequency and Fermi velocity", "method": {"name": "r²SCAN", "program": "The DFT code and BoltzTraP2 26.3.1", "known_error": "In our tests on 28 metals, its plasma frequencies missed the measured ones by 13% in the median and were mostly too high, most of all in the magnets Fe and FeSn, at 1.7 and 2.6 times the measured."}, "notes": ["BoltzTraP2 interpolated the bands from 546 irreducible k-points. The sums over the Fermi surface are at 300 K, without spin–orbit coupling. The plasma frequency is Drude's, unscreened. All electrons are taken to have one mean free path λ, which isn't calculated. Correlations that make electrons heavier are left out."], "values": {"plasma_frequency_eV": 2.81, "rms_fermi_velocity_1e5_m_per_s": 3.11, "resistivity_times_mean_free_path_1e-16_ohm_m2": 20.9, "lowest_plasma_frequency_eV": 1.72, "highest_plasma_frequency_eV": 3.89, "resistivity_times_mean_free_path_along_best_axis_1e-16_ohm_m2": 11.8, "resistivity_times_mean_free_path_along_worst_axis_1e-16_ohm_m2": 44.8}, "structure": {"cell": {"a": 6.757, "b": 4.034, "c": 11.049, "beta": 97.35}, "sites": [["Y", "2e", 0.1926, 0.25, 0.3335], ["Ni", "2e", 0.4655, 0.25, 0.5679], ["Ni", "2e", 0.9357, 0.25, 0.8973], ["Te", "2e", 0.5794, 0.25, 0.7999], ["Te", "2e", 0.7603, 0.25, 0.4412], ["Te", "2e", 0.8544, 0.25, 0.1121]], "relaxed_in": "r²SCAN", "starting_structure": "a calculated one from the Alexandria database"}, "ground_state": {"method": "r²SCAN", "program": "dft", "energy_above_hull_meV_per_atom": 144, "magnetic_order": "none"}, "notes_on_the_results": {"notes": ["The plasma frequency is 3.89 eV along b, 2.35 at 22° from the normal to the bc plane and 1.72 at 8° from [10−1], with a root mean square of 2.81. On their own k-mesh, these sums have 0.77 states per eV and atom at the Fermi level.", "The resistivity times λ is 11.8 × 10⁻¹⁶ Ω m² along b, 27.7 at 19° from the normal to the bc plane and 44.8 at 19° from c, with a harmonic mean of 20.9."]}, "run_times": {"this_property": ["r²SCAN single point with band energies, 5 runs (12 atoms, 150 k-points): from 17 s (bands at 75 k-points) to 31 s (bands at 546 k-points) on 16 vCPUs (Intel Xeon), summing to 2.1 min.", "BoltzTraP2, band interpolation and Boltzmann transport, 3 runs (12 atoms, 9 bands): from 3 s (546 irreducible k-points) to 4 s (205 irreducible k-points) on 4 vCPUs (AMD EPYC), summing to 11 s.", "Together these used 35 vCPU-minutes."]}}